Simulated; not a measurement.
{"formula": "SiC", "space_group": "P6_3mc", "property": "a dopant's or impurity's charge states, levels and formation energy", "of": {"defect": "Sn on C's site", "site": ["C", "2b", "1/3", "2/3", 0.4381]}, "series": ["Guests on C's site in SiC (P6_3mc)", "Sn on C's site in different crystals"], "results": {"r²SCAN": {"method": {"name": "r²SCAN supercell at one k-point, searched from several starting structures in PBEsol, corrected for its size, and set against HSE06's band edges, with the energies of the states that are stable or nearly so from a larger supercell of 184 atoms", "program": "VASP 6.6.1 for the supercells and the alignment of the band edges, and our DFT code for the host's permittivities, gap in HSE06 and competing phases, with our own scripts for the search, the relaxations and the size correction", "known_error": "As it's run here, against 16 measured levels of s and p elements on a site (12 in Si or Ge), this method was 0.09 eV off on average, or 7% of the gap (34% at worst), where guessing mid-gap is 31% off. That passed our mark. It gave no value for 2 more. The tests of the method as it's run here weren't blind: the calculation, and our rules for which values count, were refined after results on those cases had been seen, though nothing was fitted to them. Formation energies were checked only for 8 interstitial 3d metals in Si, and were 0.43 eV (16%) from measured ones on average, and mostly too low.", "formation_energies": "They are VASP's, all lowered by 0.01 eV, which is our DFT code's difference from it on single points at a charge of 0, each with its own elements. That is because VASP's PAW files here are lighter."}, "values": {"host_band_gap_in_HSE06_eV": 3.14, "stable_charges": [3, 2, 1, 0], "transition_levels": [{"charges": "+3/+2", "above_valence_band_eV": 0.28, "below_conduction_band_eV": 2.86}, {"charges": "+2/+1", "above_valence_band_eV": 0.57, "below_conduction_band_eV": 2.56}, {"charges": "+1/0", "above_valence_band_eV": 1.1, "below_conduction_band_eV": 2.03}], "formation_energy_with_fermi_level_at_valence_band_top_eV": {"+4": 6.26, "+3": 5.95, "+2": 6.23, "+1": 6.8, "0": 7.91, "-1": 11.35, "-2": 15.14}, "formation_energy_with_fermi_level_in_mid_gap_eV": 7.91, "growth_for_these_energies": {"favours_the_defect": "most", "chemical_potentials_from_elements_at_0_K_eV": {"Sn": 0.0, "C": -0.59}, "in_equilibrium_with": ["elemental Si", "elemental Sn"]}, "unpaired_electrons": {"+3": null, "+2": null, "+1": 1, "0": 0}}, "bader_charges": {"method": "Bader's partition of r²SCAN's density in our DFT code, on VASP's structures and spins, in units of e. They are usually much smaller than formal charges.", "doubt": "For this defect, or for many in silicon, our DFT code warned of the partition, or left some electrons in basins without a nucleus. So all these charges may be far off.", "by_the_cell's_charge": {"+3": {"guest": -0.35, "atom_that_it_replaces": -2.89, "nearest_neighbours": [{"element": "Si", "count": 4, "mean_charge": 2.56, "in_the_perfect_crystal": 2.89}]}, "+2": {"guest": -0.79, "atom_that_it_replaces": -2.89, "nearest_neighbours": [{"element": "Si", "count": 4, "mean_charge": 2.56, "in_the_perfect_crystal": 2.89}]}, "+1": {"guest": -1.07, "atom_that_it_replaces": -2.89, "nearest_neighbours": [{"element": "Si", "count": 4, "mean_charge": 2.54, "in_the_perfect_crystal": 2.89}]}, "0": {"guest": -1.42, "atom_that_it_replaces": -2.89, "nearest_neighbours": [{"element": "Si", "count": 4, "mean_charge": 2.52, "in_the_perfect_crystal": 2.89}]}}}, "second_code": {"method": "Our DFT code repeated the stable states in r²SCAN as single points on VASP's structures and spins, with its own PAW files and its own energies of the elements. It then searched each for a lower electronic state, with the spin free and the atoms held. The structures, the band edges, any change in a larger supercell and any hydrogen-like estimate are taken from the first calculation, so those aren't checked.", "levels_above_valence_band": {"(+3/+2)": {"VASP_eV": 0.28, "dft_eV": 0.29, "difference_as_percent_of_the_gap": 0.5}, "(+2/+1)": {"VASP_eV": 0.57, "dft_eV": 0.59, "difference_as_percent_of_the_gap": 0.4}, "(+1/0)": {"VASP_eV": 1.1, "dft_eV": 1.11, "difference_as_percent_of_the_gap": 0.1}}, "formation_energy_from_the_elements_in_mid_gap": {"VASP_eV": 8.51, "dft_eV": 8.5, "difference_as_percent": -0.2}, "search_by_charge": {"+3": "It found no state more than 0.05 eV lower.", "+2": "It found no state more than 0.05 eV lower.", "+1": "It found no state more than 0.05 eV lower.", "0": "It found no state more than 0.05 eV lower."}}, "g0w0": {"method": "Our DFT code ran G₀W₀ from r²SCAN, without spin–orbit coupling, on the host's own cell, with a k-mesh of 6×6×2, and on the defect's closed shells, with the supercell's 96 sites and one k-point. A closed shell's quasiparticle gives the level with the atoms held, and our own code corrects that for the cell's size, taking its charge as a point. VASP's energy of the relaxation that follows is added where an electron leaves, and subtracted where one arrives. A level that takes several electrons at once is the mean of its steps. These levels weren't converged in the cell's size or checked against measurements, and a d or f level can depend strongly on the functional from which G₀W₀ starts.", "host's_gap_eV": 3.47, "levels": {"(+3/+2)": {"r²SCAN's_level_as_percent_of_HSE06's_gap": 9, "G₀W₀'s_level_above_its_valence_band_eV": 0.18, "as_percent_of_its_gap": 5, "steps": [{"from_charge": 2, "to_charge": 3, "G₀W₀'s_level_with_the_atoms_held_eV": -0.26, "r²SCAN's_relaxation_energy_eV": 0.29, "change_in_a_larger_supercell_eV": 0.15}]}, "(+2/+1)": {"r²SCAN's_level_as_percent_of_HSE06's_gap": 18, "G₀W₀'s_level_above_its_valence_band_eV": 0.5, "as_percent_of_its_gap": 14, "steps": [{"from_charge": 2, "to_charge": 1, "G₀W₀'s_level_with_the_atoms_held_eV": 0.85, "r²SCAN's_relaxation_energy_eV": 0.32, "change_in_a_larger_supercell_eV": -0.03}]}, "(+1/0)": {"r²SCAN's_level_as_percent_of_HSE06's_gap": 35, "G₀W₀'s_level_above_its_valence_band_eV": 1.01, "as_percent_of_its_gap": 29, "steps": [{"from_charge": 0, "to_charge": 1, "G₀W₀'s_level_with_the_atoms_held_eV": 0.77, "r²SCAN's_relaxation_energy_eV": 0.31, "change_in_a_larger_supercell_eV": -0.07}]}}}}, "HSE06": {"method": {"name": "HSE06 supercell at one k-point, with the atoms relaxed from where r²SCAN left them after a search in PBEsol, and corrected for its size, with r²SCAN's changes of energy in a larger supercell of 184 atoms", "program": "Our DFT code, after the semilocal runs in VASP 6.6.1, with our own scripts for the search, the relaxations and the size correction", "known_error": "As it's run here, against 18 measured levels of s and p elements on a site (13 in Si or Ge), this method was 0.08 eV off on average, or 9% of the gap (36% at worst), and mostly too high, where guessing mid-gap is 32% off. That passed our mark. The tests of the method as it's run here weren't blind: the calculation, and our rules for which values count, were refined after results on those cases had been seen, though nothing was fitted to them."}, "values": {"host_band_gap_eV": 3.14, "stable_charges": [3, 2, 1, 0], "transition_levels": [{"charges": "+3/+2", "above_valence_band_eV": 0.07, "below_conduction_band_eV": 3.07}, {"charges": "+2/+1", "above_valence_band_eV": 0.41, "below_conduction_band_eV": 2.73}, {"charges": "+1/0", "above_valence_band_eV": 0.9, "below_conduction_band_eV": 2.24}], "capture_of_a_carrier": {"charge_before": 1, "captures": "electron", "zero_phonon_line_eV": 2.24, "relaxation_energy_eV": 0.39, "mean_phonon_energy_meV": 83, "huang_rhys_factor": 4.7, "classical_barrier_to_nonradiative_capture_eV": 2.2, "emission_peak_if_radiative_eV": 1.85, "emission_width_at_300_K_eV": 0.44}}}, "DD-RSH-CAM": {"method": {"name": "DD-RSH-CAM supercell at one k-point, with the atoms relaxed from where r²SCAN left them after a search in PBEsol, and corrected for its size, with r²SCAN's changes of energy in a larger supercell of 184 atoms", "program": "Our DFT code, after the semilocal runs in VASP 6.6.1, with our own scripts for the search, the relaxations and the size correction", "known_error": "As it's run here, against 16 measured levels of s and p elements on a site (13 in Si or Ge), this method was 0.10 eV off on average, or 10% of the gap (42% at worst), and mostly too high, where guessing mid-gap is 31% off. That passed our mark. It gave no value for 2 more. The tests of the method as it's run here weren't blind: the calculation, and our rules for which values count, were refined after results on those cases had been seen, though nothing was fitted to them."}, "values": {"host_band_gap_eV": 3.34, "stable_charges": [3, 2, 1, 0], "transition_levels": [{"charges": "+3/+2", "above_valence_band_eV": 0.24, "below_conduction_band_eV": 3.1}, {"charges": "+2/+1", "above_valence_band_eV": 0.58, "below_conduction_band_eV": 2.75}, {"charges": "+1/0", "above_valence_band_eV": 1.07, "below_conduction_band_eV": 2.26}], "capture_of_a_carrier": {"charge_before": 1, "captures": "electron", "zero_phonon_line_eV": 2.26, "relaxation_energy_eV": 0.38, "mean_phonon_energy_meV": 83, "huang_rhys_factor": 4.6, "classical_barrier_to_nonradiative_capture_eV": 2.32, "emission_peak_if_radiative_eV": 1.88, "emission_width_at_300_K_eV": 0.44}}}}, "formation_energy_from_the_elements_in_mid_gap": {"about": "The guest comes from its element at 0 K, and any atom that it replaces returns to its own, so no compound limits their chemical potentials. The Fermi level is in the middle of HSE06's gap, and each method has its own lowest charge there. The elements have r²SCAN's structures and magnetic orders in each method, but for weak moments and moves worth under 0.05 eV, and any change that r²SCAN found in a larger supercell is added in each. Unless it's noted otherwise, the r²SCAN and rev-vdW-DF2 values are VASP's, shifted by our DFT code's difference from it on single points in r²SCAN. The HSE06 value comes from the same code and supercells as its levels, with no dispersion forces. The rev-vdW-DF2 value comes from single points in VASP on r²SCAN's structures and spins, at each charge within 0.5 eV of the lowest in r²SCAN. HSE06's and rev-vdW-DF2's formation energies haven't been checked against measurements.", "r²SCAN": {"program": "VASP, shifted towards our DFT code", "charge": 0, "energy_eV": 8.5}, "HSE06": {"program": "our DFT code", "charge": 0, "energy_eV": 8.22, "by_charge_with_fermi_level_at_valence_band_top_eV": {"+3": 6.83, "+2": 6.9, "+1": 7.32, "0": 8.22}}, "rev-vdW-DF2": {"program": "VASP, shifted towards our DFT code", "charge": 0, "energy_eV": 8.1}, "agreement": {"on_the_sign": "they agree", "spread_eV": 0.4, "spread_as_percent_of_the_mean_size": 5}}, "explaining_quantities": {"about": "These are for the first supercell, and the charges that came out stable, except those whose energy is only an estimate. Each functional relaxes from the last one's structure, and stops once it's predicted to gain under 8 meV more (16 in r²SCAN, after its first step), so distances may be a few hundredths of an Å off its own minimum, or still the last one's. One k-point can split bonds that should be equal, by as much as 6% for a soft centre in a narrow gap, and so a splitting of that size doesn't show a real distortion. A guest's move off its site may be false too. Orbitals are Kohn–Sham ones at the supercell's one k-point, which misses the band edges, and count from that functional's own valence-band top with no correction for the cell's charge, so they aren't transition levels. The nearest atoms needn't all be bonded.", "host_band_edges_on_r²SCAN's_structure_with_the_mean_potentials_aligned": {"r²SCAN": {"valence_band_top_eV": 0.0, "conduction_band_bottom_eV": 2.61}, "HSE06": {"valence_band_top_eV": -0.48, "conduction_band_bottom_eV": 2.66}}, "host_static_permittivity_in_r²SCAN_principal_values": [9.8, 9.8, 10.4], "r²SCAN": {"moments_and_shares": "within VASP's atomic spheres", "nearest_atoms_of_the_replaced_atom_Å": {"Si": [1.88, 1.88, 1.88, 1.89]}, "by_charge": {"+3": {"is_settled": false, "nearest_atoms_Å": {"Si": [2.32, 2.38, 2.39, 2.4]}, "guest_off_its_site_Å": 0.06, "largest_move_of_a_host_atom_Å": 0.5, "the_cell's_moment_μB": 1, "moment_on_the_guest_μB": 0.26, "highest_filled_orbital": {"eV": 0.14, "percent_on_the_guest": 32}, "lowest_empty_orbital": {"eV": 0.59, "percent_on_the_guest": 33}}, "+2": {"is_settled": false, "nearest_atoms_Å": {"Si": [2.3, 2.31, 2.36, 2.38]}, "guest_off_its_site_Å": 0.05, "largest_move_of_a_host_atom_Å": 0.47, "the_cell's_moment_μB": 0, "highest_filled_orbital": {"eV": 0.29, "percent_on_the_guest": 34}, "lowest_empty_orbital": {"eV": 0.75, "percent_on_the_guest": 34}}, "+1": {"nearest_atoms_Å": {"Si": [2.29, 2.3, 2.31, 2.32]}, "guest_off_its_site_Å": 0.03, "largest_move_of_a_host_atom_Å": 0.43, "the_cell's_moment_μB": 1, "moment_on_the_guest_μB": 0.25, "highest_filled_orbital": {"eV": 0.45, "percent_on_the_guest": 36}, "lowest_empty_orbital": {"eV": 0.96, "percent_on_the_guest": 36}}, "0": {"nearest_atoms_Å": {"Si": [2.28, 2.28, 2.28, 2.29]}, "guest_off_its_site_Å": 0.01, "largest_move_of_a_host_atom_Å": 0.4, "the_cell's_moment_μB": 0, "highest_filled_orbital": {"eV": 0.74, "percent_on_the_guest": 35}, "lowest_empty_orbital": {"eV": 2.84, "percent_on_the_guest": 7}}}}, "HSE06": {"moments_and_shares": "Hirshfeld's and Voronoi's, in our DFT code", "nearest_atoms_of_the_replaced_atom_Å": {"Si": [1.88, 1.88, 1.88, 1.89]}, "by_charge": {"+3": {"nearest_atoms_Å": {"Si": [2.31, 2.39, 2.42, 2.44]}, "guest_off_its_site_Å": 0.08, "largest_move_of_a_host_atom_Å": 0.52, "the_cell's_moment_μB": 1, "moment_on_the_guest_μB": 0.27, "highest_filled_orbital": {"eV": 0.22, "percent_on_the_guest": 20}, "lowest_empty_orbital": {"eV": 1.15, "percent_on_the_guest": 23}}, "+2": {"nearest_atoms_Å": {"Si": [2.31, 2.31, 2.39, 2.41]}, "guest_off_its_site_Å": 0.07, "largest_move_of_a_host_atom_Å": 0.49, "the_cell's_moment_μB": 0, "highest_filled_orbital": {"eV": 0.35, "percent_on_the_guest": 21}, "lowest_empty_orbital": {"eV": 1.39, "percent_on_the_guest": 21}}, "+1": {"nearest_atoms_Å": {"Si": [2.3, 2.3, 2.33, 2.35]}, "guest_off_its_site_Å": 0.04, "largest_move_of_a_host_atom_Å": 0.44, "the_cell's_moment_μB": 1, "moment_on_the_guest_μB": 0.26, "highest_filled_orbital": {"eV": 0.54, "percent_on_the_guest": 22}, "lowest_empty_orbital": {"eV": 1.54, "percent_on_the_guest": 22}}, "0": {"no_atom_moved_in_this_functional": true, "nearest_atoms_Å": {"Si": [2.28, 2.28, 2.28, 2.29]}, "guest_off_its_site_Å": 0.01, "largest_move_of_a_host_atom_Å": 0.4, "the_cell's_moment_μB": 0, "highest_filled_orbital": {"eV": 0.76, "percent_on_the_guest": 20}, "lowest_empty_orbital": {"eV": 3.38, "percent_on_the_guest": 2}}}}, "DD-RSH-CAM": {"moments_and_shares": "Hirshfeld's and Voronoi's, in our DFT code", "nearest_atoms_of_the_replaced_atom_Å": {"Si": [1.88, 1.88, 1.88, 1.89]}, "by_charge": {"+3": {"nearest_atoms_Å": {"Si": [2.32, 2.39, 2.42, 2.44]}, "guest_off_its_site_Å": 0.08, "largest_move_of_a_host_atom_Å": 0.52, "the_cell's_moment_μB": 1, "moment_on_the_guest_μB": 0.27, "highest_filled_orbital": {"eV": 0.25, "percent_on_the_guest": 20}, "lowest_empty_orbital": {"eV": 1.44, "percent_on_the_guest": 23}}, "+2": {"nearest_atoms_Å": {"Si": [2.31, 2.32, 2.39, 2.41]}, "guest_off_its_site_Å": 0.07, "largest_move_of_a_host_atom_Å": 0.49, "the_cell's_moment_μB": 0, "highest_filled_orbital": {"eV": 0.37, "percent_on_the_guest": 21}, "lowest_empty_orbital": {"eV": 1.68, "percent_on_the_guest": 21}}, "+1": {"nearest_atoms_Å": {"Si": [2.31, 2.31, 2.33, 2.35]}, "guest_off_its_site_Å": 0.04, "largest_move_of_a_host_atom_Å": 0.45, "the_cell's_moment_μB": 1, "moment_on_the_guest_μB": 0.26, "highest_filled_orbital": {"eV": 0.58, "percent_on_the_guest": 22}, "lowest_empty_orbital": {"eV": 1.84, "percent_on_the_guest": 22}}, "0": {"nearest_atoms_Å": {"Si": [2.28, 2.28, 2.28, 2.3]}, "guest_off_its_site_Å": 0.01, "largest_move_of_a_host_atom_Å": 0.41, "the_cell's_moment_μB": 0, "highest_filled_orbital": {"eV": 0.8, "percent_on_the_guest": 20}, "lowest_empty_orbital": {"eV": 3.59, "percent_on_the_guest": 2}}}}}, "structure": {"host": {"relaxed_in": "r²SCAN", "relaxed_by": "our DFT code", "cell": {"a": 3.078, "c": 10.077}, "sites": [["Si", "2a", 0, 0, 0], ["Si", "2b", "1/3", "2/3", 0.2501], ["C", "2a", 0, 0, 0.1874], ["C", "2b", "1/3", "2/3", 0.4381]], "starting_structure": "a calculated one from the Alexandria database"}, "defect_in_r²SCAN": {"supercell_vectors_Å": [[0.0, 0.0, 10.077], [9.233, 5.331, 0.0], [0.0, 10.662, 0.0]], "the_16_nearest_atoms_from_the_guest_by_charge_Å": {"+3, not settled": [["Si", 0.03, 0.03, -2.32], ["Si", 1.92, 1.12, 0.85], ["Si", -0.06, -2.21, 0.9], ["Si", -1.95, 1.07, 0.9], ["C", 1.53, -2.65, 0.04], ["C", -1.54, 2.66, 0.04], ["C", 3.13, 0.01, 0.04], ["C", 0.0, -1.82, -2.56], ["C", -3.15, 0.0, 0.05], ["C", 1.57, 2.73, 0.04], ["C", -1.59, -2.72, 0.05], ["C", -1.59, 0.92, -2.57], ["C", 1.61, 0.94, -2.59], ["C", 1.57, 0.92, 2.64], ["C", -1.59, 0.91, 2.66], ["C", -0.01, -1.82, 2.67]], "+2, not settled": [["Si", 1.85, 1.08, 0.83], ["Si", -0.02, -0.01, -2.31], ["Si", -0.12, -2.2, 0.86], ["Si", -1.97, 1.01, 0.87], ["C", 1.49, -2.65, 0.03], ["C", -1.55, 2.62, 0.03], ["C", 3.15, 0.0, 0.03], ["C", 1.58, 0.91, -2.59], ["C", 1.58, 2.74, 0.03], ["C", -1.62, 0.9, -2.59], ["C", -0.03, -1.85, -2.59], ["C", -3.2, -0.02, 0.03], ["C", -1.63, -2.77, 0.03], ["C", -0.03, -1.84, 2.64], ["C", -1.6, 0.89, 2.64], ["C", 1.58, 0.92, 2.65]], "+1": [["Si", -0.01, 0.0, -2.29], ["Si", 1.86, 1.09, 0.8], ["Si", -0.06, -2.16, 0.82], ["Si", -1.9, 1.05, 0.82], ["C", 1.54, -2.71, 0.02], ["C", -1.58, 2.7, 0.02], ["C", 3.17, 0.01, 0.02], ["C", 1.59, 0.92, -2.6], ["C", 1.59, 2.76, 0.02], ["C", -0.01, -1.84, -2.6], ["C", -3.19, 0.0, 0.02], ["C", -1.6, 0.92, -2.6], ["C", -1.6, -2.76, 0.02], ["C", -1.6, 0.91, 2.63], ["C", -0.01, -1.84, 2.63], ["C", 1.6, 0.93, 2.64]], "0": [["Si", 0.0, -2.14, 0.77], ["Si", 1.86, 1.07, 0.77], ["Si", -1.86, 1.07, 0.77], ["Si", 0.0, 0.0, -2.29], ["C", 1.6, 2.75, 0.0], ["C", -1.58, -2.76, 0.0], ["C", -3.18, 0.01, 0.0], ["C", 3.18, 0.01, 0.0], ["C", 1.58, -2.77, 0.0], ["C", -1.6, 2.75, 0.0], ["C", 1.59, 0.92, -2.62], ["C", 0.0, -1.85, 2.61], ["C", 1.6, 0.92, 2.61], ["C", -1.6, 0.92, 2.61], ["C", 0.0, -1.84, -2.62], ["C", -1.6, 0.92, -2.62]]}}}, "notes": {"on all the methods": ["Charges from +4 to −2 were calculated, in a supercell of 96 atoms whose images lie 10.1 Å apart. There, at one mean-value k-point, away from Γ, VASP relaxed 101 defect structures with PBEsol, and then, with r²SCAN, the best at each charge that the defect held. A relaxation stops, often at its first step in the second functional, once it is predicted to gain under 4 meV more in the first or 8 meV in the second (16 after its first step), and that gain is counted. One that runs out of steps may have up to 50 meV left. The size correction (after Kumagai and Oba) uses a static permittivity of 9.8 to 10.4 by axis. Of the structures in PBEsol, 24 began from random distortions on the reported site, at charges of +4, +3, +2, +1, 0 and −1. Where PBEsol left other forms near the best there, the lowest few were relaxed in r²SCAN too. That stage found no clearly lower state that is counted. Each of two sites of C had its own search through the charges. The numbers here are for the site C2, on which the defect costs least in r²SCAN, to within 0.1 eV, in mid-gap.", "The levels on the other site are only for information, and are from r²SCAN's energies in the first supercell, counted from HSE06's valence-band top. On C1 it costs 0.06 eV more in mid-gap, and has (+4/+3) at 0.00 eV; (+3/+2) at 0.39 eV; (+2/+1) at 0.70 eV; (+1/0) at 1.17 eV.", "An electron that might trap itself beside it wasn't sought.", "Only the nearest neighbours are listed, so longer bonds may be left out.", "An element's sites are numbered in the order in which the structure lists them.", "Every value leaves out spin–orbit coupling, which in r²SCAN hardly changes the host's gap.", "The host was relaxed with its symmetry kept. On a coarser k-mesh that both codes took, VASP's gap with the supercell's PAW files differs from our DFT code's in HSE06 by +0.004 eV (+0.1%), and in DD-RSH-CAM by +0.027 eV (+0.8%).", "DD-RSH-CAM's share of exact exchange comes from the electronic permittivity in r²SCAN, and wasn't made self-consistent. Fitted to the screening in the random-phase approximation on r²SCAN's bands, its inverse range is 1.45 Å⁻¹.", "The search can still miss a lower structure. In 91 settled defects of a random sample, twelve further random starting structures at each charge that they held lowered the least energy at some Fermi level by over 0.1 eV in 11, in r²SCAN's first supercell. The median of those falls was 0.4 eV (17% of the gap), and the largest 1.9 eV. Counting unstable charges too, 27 of 424 states fell by over 0.1 eV. This record's values include no such further random structures.", "To scale any error here, 0.1 eV is 3.2% of this crystal's gap in HSE06. The tests and other runs of ours that the methods' notes cite mostly used earlier builds of the programs."], "on r²SCAN": ["Aligned by the mean electrostatic potential, HSE06's valence-band top lies 0.48 eV below r²SCAN's, and its conduction-band bottom 0.05 eV above r²SCAN's, whose gap is 2.61 eV with the supercell's settings. Unless it is said below, a deep level stays put while those edges move, so its depth changes by that edge's shift.", "With r²SCAN, VASP also relaxed the states that are stable or nearly so in a larger supercell, of 184 atoms whose images lie 13.0 Å apart, and corrected them likewise. That changed their energies by −0.13 eV at +3, +0.02 eV at +2, −0.01 eV at +1, 0.00 eV at +1 with the hole trapped and −0.08 eV at 0. The results include those changes, while the structures and the relaxation that follows a capture are the first cell's. Any other charge takes the change of the nearest one that was repeated without a trapped carrier. Counting from the valence-band top, the first cell alone gave (+3/+2) at 0.12 eV; (+2/+1) at 0.61 eV; (+1/0) at 1.17 eV. A still larger cell might move (+3/+2) by up to as much again, either way.", "No negative state was found to be stable in the gap (though the crossing (0/−1) lies only 0.30 eV inside the conduction band).", "At a charge of 0, it has 4 Si at 2.28 Å, where C had 4 Si at 1.89 Å. At a charge of +1, with one unpaired electron and 35% of the atoms' spin on one Sn, it has 4 Si at 2.29 to 2.32 Å, where C had 4 Si at 1.89 Å. At a charge of +2, it has 4 Si at 2.30 to 2.38 Å, where C had 4 Si at 1.89 Å. At a charge of +3, with one unpaired electron and 38% of the atoms' spin on one Sn, it has 4 Si at 2.32 to 2.40 Å, where C had 4 Si at 1.89 Å.", "Of that relaxation, 0.10 eV is the correction for the cell's size, mostly for the ions' polarisation beyond it. The motion and its forces are only those within the cell. By the forces that set off that motion, the phonons' mean energy is 84 meV, and so the Huang–Rhys factor is 3.7. That makes the band 0.38 eV wide at half its height in the cold, and 0.40 eV at 300 K. The two states' parabolas cross 2.4 eV up, which is the classical barrier to capture without light. Any error in HSE06's gap passes into these energies. Stiff modes rule the phonons' mean energy, so the Huang–Rhys factor is a lower bound. In our tests of an earlier version of this method in GaN, emission peaks were 0.15 to 0.9 eV too low, or 4 to 26% of its gap.", "The spin isn't settled, since in the first supercell, with three unpaired electrons the charge of +3 lies only about 0.02 eV higher than with one; and with two unpaired electrons the charge of +2 lies only about 0.02 eV higher than with none. That near the valence-band top, and at so high a charge, (+3/+2) may not lie in the gap at all, given the error of the correction for the cell's size.", "The supercell's shape and volume were held, and the strain around this Sn reaches its images, so the formation energies may be too high or too low.", "At a charge of +4, −1 and −2, where it isn't stable, the last carriers may be the band's own, which only so small a cell holds near the defect. The size correction reaches 3.7 eV in the first supercell, so the energy at a charge of +4 and +3 is less sure. The level (+3/+2) lies inside r²SCAN's own valence band, and would leave the gap if it moved with that edge to HSE06's. HSE06 often makes so wide a gap too narrow, by a few tenths of an eV or, in the widest, by over 2 eV, so levels may lie further from one edge or both than is given, and one just inside the true gap may be missed. The edges' error also passes into the formation energies of charged states, and of those with a shallow or localised carrier.", "The chemical potentials rest on energies at 0 K in r²SCAN, by our DFT code, of the elements, the host and any competing phases, each relaxed within its symmetry and searched for lower magnetic states in small cells. Those phases were picked from lists of known and predicted crystals by earlier calculations and learned potentials' estimates, so one may have been missed. Unmeasured cells that seem to be only the host with a little of the guest weren't counted."], "on HSE06": ["Our DFT code then relaxed the perfect cell and eleven of the defect's structures in HSE06, on the same lattice. The perfect cell's atoms hardly moved. The valence-band top and the gap of 3.14 eV are HSE06's by our DFT code for the crystal's own cell, whose atoms were relaxed likewise, but on a k-mesh and with its symmetry kept. That hardly changed the gap.", "At each structure's end our DFT code searched for a lower electronic state, with the net spin free. The atoms were held in that search, so it can miss a state that is lower only once they have moved. For the states that count it found none more than 0.03 eV lower.", "With r²SCAN, VASP also relaxed the states that are stable or nearly so in a larger supercell, of 184 atoms whose images lie 13.0 Å apart, and corrected them likewise. That changed their energies by −0.13 eV at +3, +0.02 eV at +2, −0.01 eV at +1 and −0.08 eV at 0. HSE06 wasn't run in that cell, and its energies at those charges are given the same changes. A still larger cell might move a level by up to as much again, either way. Any other charge takes the change of the nearest one that was repeated without a trapped carrier. Where its own hole is spread and not trapped, that state takes the change of the one without it.", "As the Fermi level rises through the gap, the defect's charge goes from +3 to +2, then +1, then 0. (+3/+2) lies 0.07 eV above the valence-band top and 3.07 eV below the conduction-band bottom. (+2/+1) lies 0.41 eV above the valence-band top and 2.73 eV below the conduction-band bottom. (+1/0) lies 0.90 eV above the valence-band top and 2.24 eV below the conduction-band bottom. No negative state was found to be stable in the gap.", "Counting from the valence-band top, the study from r²SCAN's energies, in the same gap, has (+3/+2) at 0.28 eV; (+2/+1) at 0.57 eV; (+1/0) at 1.10 eV.", "At a charge of 0, it has 4 Si at 2.28 Å, where C had 4 Si at 1.89 Å. At a charge of +1, with one unpaired electron and 38% of the atoms' spin on one Sn and one Si, it has 4 Si at 2.30 to 2.35 Å, where C had 4 Si at 1.89 Å. At a charge of +2, it has 4 Si at 2.31 to 2.41 Å, where C had 4 Si at 1.89 Å. At a charge of +3, with one unpaired electron and 41% of the atoms' spin on one Sn and one Si, it has 4 Si at 2.31 to 2.44 Å, where C had 4 Si at 1.89 Å.", "In HSE06 some of the charge is in a band at a charge of −1 and −2, so those are left out.", "The defect's own relaxation in HSE06 gained 0.05 eV at +4, 0.03 eV at +3, 0.02 eV at +2, 0.01 eV at +1 and 0.00 eV at 0.", "At a charge of +1 the defect can capture an electron from the conduction-band bottom, which frees 2.24 eV. The atoms then move, by 0.9 amu^½ Å in mass-weighted distance, and give 0.39 eV to phonons, so the emission peaks at 1.85 eV. Of that relaxation, 0.10 eV is the correction for the cell's size, mostly for the ions' polarisation beyond it. The motion and its forces are only those within the cell. By the forces that set off that motion, the phonons' mean energy is 83 meV, and so the Huang–Rhys factor is 4.7. That makes the band 0.42 eV wide at half its height in the cold, and 0.44 eV at 300 K. The two states' parabolas cross 2.2 eV up, which is the classical barrier to capture without light. Any error in HSE06's gap passes into these energies. Stiff modes rule the phonons' mean energy, so the Huang–Rhys factor is a lower bound. This hybrid's light, as it's calculated here, wasn't checked against measurement.", "That near the valence-band top, and at so high a charge, (+3/+2) may not lie in the gap at all, given the error of the correction for the cell's size.", "HSE06 often makes so wide a gap too narrow, by a few tenths of an eV or, in the widest, by over 2 eV, so levels may lie further from one edge or both than is given, and one just inside the true gap may be missed."], "on DD-RSH-CAM": ["Our DFT code then relaxed the perfect cell and eleven of the defect's structures in DD-RSH-CAM, on the same lattice. The perfect cell's atoms hardly moved. The valence-band top and the gap of 3.34 eV are DD-RSH-CAM's by our DFT code for the crystal's own cell, whose atoms were relaxed likewise, but on a k-mesh and with its symmetry kept. That hardly changed the gap. DD-RSH-CAM's share of exact exchange falls from 100% at short range to 15% at long range, which is the inverse of the crystal's electronic permittivity, and is half way between at 0.3 Å.", "At each structure's end our DFT code searched for a lower electronic state, with the net spin free. The atoms were held in that search, so it can miss a state that is lower only once they have moved. For the states that count it found none more than 0.03 eV lower.", "With r²SCAN, VASP also relaxed the states that are stable or nearly so in a larger supercell, of 184 atoms whose images lie 13.0 Å apart, and corrected them likewise. That changed their energies by −0.13 eV at +3, +0.02 eV at +2, −0.01 eV at +1 and −0.08 eV at 0. DD-RSH-CAM wasn't run in that cell, and its energies at those charges are given the same changes. A still larger cell might move a level by up to as much again, either way. Any other charge takes the change of the nearest one that was repeated without a trapped carrier. Where its own hole is spread and not trapped, that state takes the change of the one without it.", "As the Fermi level rises through the gap, the defect's charge goes from +3 to +2, then +1, then 0. (+3/+2) lies 0.24 eV above the valence-band top and 3.10 eV below the conduction-band bottom. (+2/+1) lies 0.58 eV above the valence-band top and 2.75 eV below the conduction-band bottom. (+1/0) lies 1.07 eV above the valence-band top and 2.26 eV below the conduction-band bottom. No negative state was found to be stable in the gap.", "Counting from the valence-band top, the study from r²SCAN's energies, in HSE06's gap of 3.1 eV, has (+3/+2) at 0.28 eV; (+2/+1) at 0.57 eV; (+1/0) at 1.10 eV.", "At a charge of 0, it has 4 Si at 2.29 Å, where C had 4 Si at 1.89 Å. At a charge of +1, with one unpaired electron and 38% of the atoms' spin on one Sn and one Si, it has 4 Si at 2.31 to 2.35 Å, where C had 4 Si at 1.89 Å. At a charge of +2, it has 4 Si at 2.31 to 2.41 Å, where C had 4 Si at 1.89 Å. At a charge of +3, with one unpaired electron and 41% of the atoms' spin on one Sn and one Si, it has 4 Si at 2.32 to 2.44 Å, where C had 4 Si at 1.89 Å.", "In DD-RSH-CAM some of the charge is in a band at a charge of −1 and −2, so those are left out.", "The defect's own relaxation in DD-RSH-CAM gained 0.06 eV at +4, 0.03 eV at +3, 0.03 eV at +2, 0.02 eV at +1 and 0.00 eV at 0.", "At a charge of +1 the defect can capture an electron from the conduction-band bottom, which frees 2.26 eV. The atoms then move, by 0.8 amu^½ Å in mass-weighted distance, and give 0.38 eV to phonons, so the emission peaks at 1.88 eV. Of that relaxation, 0.10 eV is the correction for the cell's size, mostly for the ions' polarisation beyond it. The motion and its forces are only those within the cell. By the forces that set off that motion, the phonons' mean energy is 83 meV, and so the Huang–Rhys factor is 4.6. That makes the band 0.42 eV wide at half its height in the cold, and 0.44 eV at 300 K. The two states' parabolas cross 2.3 eV up, which is the classical barrier to capture without light. Any error in DD-RSH-CAM's gap passes into these energies. Stiff modes rule the phonons' mean energy, so the Huang–Rhys factor is a lower bound. This hybrid's light, as it's calculated here, wasn't checked against measurement.", "That near the valence-band top, and at so high a charge, (+3/+2) may not lie in the gap at all, given the error of the correction for the cell's size."]}, "run_times": ["HSE06 single point, with a search for lower states, in our DFT code (96 atoms): 147 s on 8 vCPUs (AMD EPYC).", "HSE06 relaxation, with a search for lower states, in our DFT code (96 atoms): 65 s on 8 vCPUs (AMD EPYC).", "HSE06 band edges of the host in our DFT code, 2 runs (8 atoms): 6 to 9 s each on 16 vCPUs (AMD EPYC).", "HSE06 relaxation of the host's own cell in our DFT code (8 atoms): 11 s on 8 vCPUs (AMD EPYC).", "HSE06 relaxation, with a search for lower states, in our DFT code, 11 runs (96 atoms): 13 to 38 s each on one H200.", "DD-RSH-CAM single point, with a search for lower states, in our DFT code (96 atoms): 237 s on 8 vCPUs (AMD EPYC).", "DD-RSH-CAM relaxation, with a search for lower states, in our DFT code, 3 runs (96 atoms): 75 to 1,599 s each on 8 vCPUs (AMD EPYC, Intel Xeon).", "DD-RSH-CAM band edges of the host in our DFT code, 2 runs (8 atoms): 7 to 9 s each on 16 vCPUs (AMD EPYC).", "DD-RSH-CAM relaxation of the host's own cell in our DFT code (8 atoms): 19 s on 8 vCPUs (AMD EPYC).", "DD-RSH-CAM relaxation, with a search for lower states, in our DFT code, 9 runs (96 atoms): 17 to 47 s each on one H200.", "HSE06 single point, with a search for lower states, in our DFT code (96 atoms): 9 s on one H200.", "DD-RSH-CAM single point, with a search for lower states, in our DFT code (96 atoms): 17 s on one H200.", "HSE06 single point of a reference in our DFT code, 2 runs (2 to 4 atoms): 16 to 28 s each on 8 vCPUs (AMD EPYC, Intel Xeon).", "r²SCAN single point, with a search for lower states, in our DFT code, 5 runs (96 atoms): 39 to 110 s each on 8 vCPUs (AMD EPYC, Intel Xeon).", "r²SCAN single point of a reference in our DFT code, 2 runs (2 to 4 atoms): 3 to 4 s each on 8 vCPUs (AMD EPYC).", "G₀W₀ of the host in our DFT code (8 atoms): 7 s on 16 vCPUs (AMD EPYC).", "G₀W₀ of a doped supercell in our DFT code, 2 runs (96 atoms): 41 to 57 s each on 16 vCPUs (AMD EPYC, Intel Xeon)."]}